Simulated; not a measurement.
{"formula": "Ge2IBr3", "space_group": "C2/m", "property": "electric field gradients and quadrupole couplings", "method": {"name": "r²SCAN+rVV10", "program": "dft", "known_error": "In our tests on 74 crystals, 83 quadrupole couplings of various elements lay typically 10% from the measured ones, and within 25% four times in five, though small ones can be far off."}, "notes": ["The gradients are for atoms at rest. Vzz is the tensor's principal value of largest size. A coupling is the size of eQVzz/h, for the isotope's tabulated quadrupole moment Q (Stone, IAEA, INDC(NDS)-0833, 2021). A site's number counts its element's sites in the structure's order.", "Spin–orbit coupling is left out, which can move the gradients at and beside I. In our tests it moved some heavy elements' by next to nothing, and Bi's in Bi₂Se₃ by over half.", "The remaining notes are on the crystal's structure and ground state.", "The gap of a halide in r²SCAN+rVV10 is typically 25 to 35% too narrow, by our tests."], "caution": "Some of these results are doubtful; see the notes after them.", "values": {"sites": {"Ge1": {"Vzz_1e21_V_per_m2": 0.73, "asymmetry": 0.91, "isotope": "73Ge", "quadrupole_coupling_size_MHz": 3.47, "highest_NQR_line_MHz": 0.537}, "Ge2": {"Vzz_1e21_V_per_m2": -2.51, "asymmetry": 0.32, "isotope": "73Ge", "quadrupole_coupling_size_MHz": 11.9, "highest_NQR_line_MHz": 1.97}, "I": {"Vzz_1e21_V_per_m2": -17.7, "asymmetry": 0.08, "isotope": "127I", "quadrupole_coupling_size_MHz": 294, "highest_NQR_line_MHz": 88.0}, "Br1": {"Vzz_1e21_V_per_m2": 9.88, "asymmetry": 0.29, "Vzz_axis": "towards a neighbouring Ge", "isotope": "79Br", "quadrupole_coupling_size_MHz": 73.8, "highest_NQR_line_MHz": 37.4}, "Br2": {"Vzz_1e21_V_per_m2": 14.8, "asymmetry": 0.25, "Vzz_axis": "towards a neighbouring Ge", "isotope": "79Br", "quadrupole_coupling_size_MHz": 111, "highest_NQR_line_MHz": 56.0}, "Br3": {"Vzz_1e21_V_per_m2": -12.9, "asymmetry": 0.51, "Vzz_axis": "at 88° to its shortest bond (to Ge)", "isotope": "79Br", "quadrupole_coupling_size_MHz": 96.1, "highest_NQR_line_MHz": 50.1}}}, "structure": {"cell": {"a": 17.557, "b": 4.058, "c": 14.27, "beta": 131.95}, "sites": [["Ge", "4i", 0.2458, 0, 0.3764], ["Ge", "4i", 0.2344, 0, 0.8669], ["I", "4i", 0.3832, 0, 0.8142], ["Br", "4i", 0.1308, 0, 0.9425], ["Br", "4i", 0.1282, 0, 0.4271], ["Br", "4i", 0.3809, 0, 0.3044]], "relaxed_in": "r²SCAN+rVV10", "starting_structure": "a calculated one from the Alexandria database"}, "ground_state": {"method": "r²SCAN+rVV10", "program": "dft", "energy_above_hull_meV_per_atom": 17, "magnetic_order": "none"}, "notes_on_the_results": {"notes": ["By Löwdin's projections, Br1's p orbital along the axis of Vzz holds 1.68 electrons, and the two across it 1.79 each on average; Br2's p orbital along the axis of Vzz holds 1.65 electrons, and the two across it 1.79 each on average; Br3's p orbital along the axis of Vzz holds 1.85 electrons, and the two across it 1.71 each on average. These counts move charge from anions to cations, so they compare only between sites with like neighbours, and to about 0.03 electron. In our tests an imbalance of under 0.2 electron followed the gradient poorly.", "Where the asymmetry is near 1, Vzz's sign and axis say little."]}, "run_times": {"this_property": ["r²SCAN+rVV10 single point with electric field gradients (12 atoms, 108 k-points): 13 s on 16 vCPUs (Intel Xeon).", "r²SCAN+rVV10 single point (12 atoms, 108 k-points): 13 s on 16 vCPUs (Intel Xeon).", "Together these used 6.9 vCPU-minutes."]}}